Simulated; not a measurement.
{"material": "Pbcn W₂C(101) on P6/mmm YGa₂(11-20)", "family": "joints between two conductors", "design": {"substrate": "YGa2", "film": "W2C", "fit": 1}, "method": "One abrupt interface between two stoichiometric slabs in vacuum, at 0 K, with the film strained to the substrate. Indices are on the axes of each space group's standard setting. Each crystal was relaxed beforehand in r²SCAN+rVV10 in VASP. The learned potential PET-MAD ranked its faces and endings, and with D3 chose the arrangement, and but for magnetic metals and some other magnets set the film's thinning and inner displacements and each slab's far face, which DFT holds as they are. r²SCAN+rVV10 in our DFT code (PAW, 480 eV, dipole correction) relaxed up to 6 Å on each side of the interface, and the same atoms of each slab alone, for up to three pairs of endings. The values are those of the pair with the highest work of separation less the cost of its two cuts, which is the potential's less what the bare slabs gain in DFT.", "check_against_measurements": {"summary": "The works were compared with published values for 30 pairs. The 6 pairs of solid elements, whose values rest on estimated surface energies, were 0.27 J/m² off (root mean square), but the 24 of a metal on a carbide, nitride or boride, mostly measured as liquid drops and then raised by 28% (the median by which the solid metals' calculated surface energies exceed their liquids' measured surface tensions), were 1.3 J/m² too high on average, and their differences hardly beat predicting none (1.15 against 1.26 J/m²). The work functions of 41 faces, nearly all of elements, were 0.31 eV off, and 0.11 eV too low on average. Works between other compounds, and the distance, are unchecked. About a fifth of the library was added after this comparison: most of its magnets, ordered alloys and semimetals, every crystal of over 24 atoms, and those with Pr, Nd or a noble gas.", "properties": {"work of separation": {"bar": "missed, with an error in a change of 1.18 J/m², against a bar of 0.45 and 1.44 for predicting no change", "least_change_taken_as_resolved": "1.45 J/m²"}, "contact potential": {"bar": "missed, with an error in a change of 0.41 eV, against a bar of 0.30 and 0.82 for predicting no change", "least_change_taken_as_resolved": "0.45 eV"}}}, "warnings": ["Nothing tests how far the two crystals would react in time, or whether this interface could be grown. Other faces, endings or oxygen contents can give very different values."], "caution": "Some of these results are doubtful; see the notes after them.", "substrate": {"formula": "YGa2", "space_group": "P6/mmm", "lattice_lengths_A": [4.164, 4.164, 4.111], "face": "(11-20)", "cells_in_the_ending": 1, "outer_planes_before_relaxing": "YGa₂, YGa₂ at 2.1 Å", "on_the_relaxed_bare_face": "each element's outermost atom lies at a depth of 0.0 Å for Ga and 0.3 Å for Y", "bare_work_function_eV": 4.47}, "film": {"formula": "W2C", "space_group": "Pbcn", "lattice_lengths_A": [4.705, 6.063, 5.194], "face": "(101)", "cells_in_the_ending": 1, "outer_planes_before_relaxing": "W, W₂ at 1.2 Å, WC₂ at 1.5 Å, W at 1.7 Å (the cut goes through a plane of W₂, and leaves it partly filled, with W)", "on_the_relaxed_bare_face": "each element's outermost atom lies at a depth of 0.0 Å for W and 0.7 Å for C", "note": "The lattice lengths are the unstrained crystal's, and the bare levels the strained film's.", "bare_work_function_eV": 4.26}, "fit": "2 cells of W₂C(101) on 3 of YGa₂(11-20), with [10-1] along [1-100], in 88.9 Å² and 138 atoms; the film is strained by +2.9% and +1.7% in the plane and −1.6% along its normal", "values": {"work_of_separation_J_per_m2": 3.75, "shortest_distance_across_A": 2.49, "contact_potential_eV": -0.22}, "standard_errors": {}, "definitions": {"work_of_separation_J_per_m2": "The energy to part the interface into two relaxed slabs, with the film still strained.", "shortest_distance_across_A": "The shortest distance between an atom of the substrate and one of the film.", "contact_potential_eV": "The film's work function less the substrate's, on the bare faces that join."}, "search": ["the learned potential PET-MAD, with D3's dispersion, relaxed 30 placings of 3 pairs of endings, and has a work of separation of 3.77 J/m² for this one", "YGa₂ ends, before relaxing and in one cell of its face, in YGa₂, YGa₂ at 2.1 Å", "W₂C ends, before relaxing and in one cell of its face, in W, W₂ at 1.2 Å, WC₂ at 1.5 Å, W at 1.7 Å (the cut goes through a plane of W₂, and leaves it partly filled, with W)"], "other_endings": ["in the same DFT with W₂C ending in W₂, WC₂ at 0.4 Å, W at 0.6 Å, W₂ at 1.8 Å, which ranks 0.27 J/m² behind: contact potential +0.01 eV and work of separation 3.42 J/m², with a bare work function of 4.48 eV for W₂C and C–Y nearest across (its joined cell's furthest atom, of Ga, moved 1.56 Å; less sure, for a rearranged joined cell)", "in the same DFT with W₂C ending in WC₂, W₂ at 0.5 Å, W₂ at 1.7 Å, WC₂ at 2.1 Å (the cut goes through a plane of W₂C₂, and leaves it partly filled, with WC₂), which ranks 0.88 J/m² behind: contact potential +0.08 eV and work of separation 2.88 J/m², with a bare work function of 4.56 eV for W₂C and C–Ga nearest across (its joined cell's furthest atom, of Ga, moved 2.36 Å; less sure, for a rearranged joined cell)"], "bonding": "shortest distance across 2.49 Å (C–Y, the film's atom first); contacts within 1.17 times their covalent radii and 0.7 Å of both atoms' shortest: C–Y 2.2 per nm² at 2.49–2.53 Å, W–Ga 20.2 per nm² at 2.52–3.23 Å, W–Y 7.9 per nm² at 3.07–3.48 Å", "structure": {"cell_A": [[0.0, 7.212, 0.0], [-12.332, 0.0, 0.0], [0.0, 0.0, 38.4]], "symbols": "Y Ga Ga Y Ga Ga Y Ga Ga Y Ga Ga Y Ga Ga Y Ga Ga Y Ga Ga Y Ga Ga Y Ga Ga Y Ga Ga Y Ga Ga Y Ga Ga Y Ga Ga Y Ga Ga Y Ga Ga Y Ga Ga Y Ga Ga Y Ga Ga W C C W W W W C C W W W W C C W W W W C C W W W W C C W W W W C C W W W W C C W W W W C C W W W W C C W W W W C C W W W W C C W W W W C C W W W W C C W W W W C C W W W", "substrate_atoms": 54, "positions_from_the_learned_potential_A": [[-8.22, 3.6, 7.73], [-6.17, 1.26, 7.43], [-6.17, 5.94, 7.43], [-8.22, 7.21, 9.71], [-6.17, 4.85, 9.7], [-6.17, 2.37, 9.69], [-8.22, 3.6, 11.81], [-6.16, 1.21, 11.83], [-6.17, 6.0, 11.83], [-8.25, 7.19, 13.95], [-6.19, 4.78, 13.86], [-6.25, 2.4, 13.9], [-8.24, 3.52, 16.14], [-6.06, 1.16, 15.91], [-6.14, 5.98, 15.88], [-8.02, 0.08, 17.98], [-6.13, 4.84, 17.97], [-5.95, 2.33, 18.04], [-4.11, 3.6, 7.73], [-2.06, 1.26, 7.43], [-2.06, 5.94, 7.43], [-4.11, 7.21, 9.71], [-2.06, 4.85, 9.7], [-2.06, 2.37, 9.69], [-4.11, 3.6, 11.81], [-2.05, 1.21, 11.83], [-2.06, 6.0, 11.83], [-4.11, 0.04, 13.84], [-2.01, 4.8, 13.88], [-2.0, 2.37, 14.0], [-4.12, 3.58, 15.83], [-2.01, 1.44, 16.3], [-2.16, 6.2, 15.83], [-4.12, 0.02, 18.1], [-2.21, 4.86, 17.78], [-3.61, 3.03, 19.15], [-12.33, 3.6, 7.73], [-10.28, 1.26, 7.43], [-10.28, 5.94, 7.43], [-12.33, 7.21, 9.71], [-10.28, 4.85, 9.7], [-10.28, 2.37, 9.69], [-12.33, 3.6, 11.81], [-10.27, 1.21, 11.83], [-10.28, 6.0, 11.83], [-12.31, 7.21, 13.94], [-10.27, 4.79, 13.94], [-10.29, 2.36, 13.99], [-12.3, 3.61, 16.08], [-10.26, 1.14, 16.13], [-10.28, 5.94, 16.08], [-0.17, 7.14, 18.03], [-10.38, 4.75, 18.33], [-10.38, 2.13, 18.57], [-5.92, 3.78, 30.74], [-7.2, 2.2, 30.97], [-5.77, 5.86, 30.81], [-5.85, 0.67, 30.43], [-8.68, 0.98, 30.28], [-7.46, 5.86, 29.42], [-10.46, 5.76, 29.29], [-8.94, 4.34, 29.22], [-10.46, 0.72, 29.1], [-10.46, 2.91, 28.91], [-7.42, 2.93, 28.86], [-8.94, 0.53, 27.68], [-5.85, 0.57, 27.64], [-7.38, 6.28, 27.4], [-5.82, 2.69, 27.41], [-5.82, 4.83, 27.15], [-8.91, 4.82, 27.06], [-7.38, 2.56, 25.97], [-10.46, 2.56, 25.94], [-8.92, 1.08, 25.67], [-10.5, 4.69, 25.67], [-10.45, 6.82, 25.41], [-7.38, 6.82, 25.38], [-8.89, 4.58, 24.32], [-5.82, 4.56, 24.2], [-7.36, 3.07, 23.99], [-5.79, 6.7, 23.94], [-5.79, 1.62, 23.65], [-8.89, 1.6, 23.64], [-7.38, 6.61, 22.56], [-10.51, 6.55, 22.54], [-8.93, 5.12, 22.33], [-10.46, 1.47, 22.26], [-10.48, 3.6, 22.07], [-7.42, 3.62, 22.0], [-8.88, 1.28, 20.84], [-5.95, 1.38, 20.7], [-7.43, 7.07, 20.4], [-5.98, 3.47, 20.42], [-5.94, 5.56, 20.42], [-8.97, 5.61, 20.39], [-7.98, 3.4, 19.39], [-12.09, 3.78, 30.74], [-1.04, 2.2, 30.97], [-11.94, 5.86, 30.81], [-12.01, 0.67, 30.43], [-2.52, 0.98, 30.28], [-1.3, 5.86, 29.42], [-4.29, 5.76, 29.29], [-2.77, 4.34, 29.22], [-4.29, 0.72, 29.1], [-4.29, 2.91, 28.91], [-1.26, 2.93, 28.86], [-2.77, 0.53, 27.68], [-12.01, 0.57, 27.64], [-1.21, 6.28, 27.4], [-11.98, 2.69, 27.41], [-11.98, 4.83, 27.15], [-2.74, 4.82, 27.06], [-1.21, 2.56, 25.97], [-4.29, 2.56, 25.94], [-2.75, 1.08, 25.67], [-4.33, 4.69, 25.67], [-4.29, 6.82, 25.41], [-1.21, 6.82, 25.38], [-2.77, 4.54, 24.24], [-12.02, 4.51, 24.22], [-1.25, 3.06, 23.95], [-12.0, 6.67, 23.99], [-12.0, 1.61, 23.72], [-2.77, 1.59, 23.6], [-1.22, 6.54, 22.55], [-4.32, 6.54, 22.37], [-2.78, 5.05, 22.24], [-4.32, 1.46, 22.09], [-4.37, 3.61, 21.86], [-1.27, 3.52, 21.92], [-2.58, 1.23, 20.83], [-12.04, 1.29, 20.86], [-1.09, 6.98, 20.38], [-11.86, 3.36, 20.58], [-11.93, 5.44, 20.51], [-2.54, 5.5, 20.24], [-0.9, 3.17, 19.13]], "relaxed_positions_A": [[-8.22, 3.6, 7.73], [-6.17, 1.26, 7.43], [-6.17, 5.94, 7.43], [-8.22, 7.21, 9.71], [-6.17, 4.85, 9.7], [-6.17, 2.37, 9.69], [-8.22, 3.6, 11.81], [-6.16, 1.21, 11.83], [-6.17, 6.0, 11.83], [-8.24, 7.18, 13.92], [-6.18, 4.79, 13.86], [-6.19, 2.39, 13.89], [-8.2, 3.55, 16.08], [-6.12, 1.17, 15.92], [-6.13, 5.97, 15.9], [-8.01, 0.01, 17.98], [-6.05, 4.81, 17.98], [-5.97, 2.31, 18.06], [-4.11, 3.6, 7.73], [-2.06, 1.26, 7.43], [-2.06, 5.94, 7.43], [-4.11, 7.21, 9.71], [-2.06, 4.85, 9.7], [-2.06, 2.37, 9.69], [-4.11, 3.6, 11.81], [-2.05, 1.21, 11.83], [-2.06, 6.0, 11.83], [-4.1, 0.02, 13.83], [-2.01, 4.8, 13.87], [-2.01, 2.38, 13.96], [-4.11, 3.58, 15.85], [-2.06, 1.4, 16.22], [-2.13, 6.18, 15.83], [-4.13, 0.02, 18.11], [-2.21, 4.89, 17.78], [-3.68, 3.05, 19.17], [-12.33, 3.6, 7.73], [-10.28, 1.26, 7.43], [-10.28, 5.94, 7.43], [-12.33, 7.21, 9.71], [-10.28, 4.85, 9.7], [-10.28, 2.37, 9.69], [-12.33, 3.6, 11.81], [-10.27, 1.21, 11.83], [-10.28, 6.0, 11.83], [-12.31, 7.2, 13.93], [-10.27, 4.78, 13.93], [-10.26, 2.35, 13.99], [-12.32, 3.6, 16.05], [-10.27, 1.16, 16.17], [-10.27, 5.93, 16.07], [-0.18, 7.14, 18.02], [-10.33, 4.74, 18.32], [-10.38, 2.12, 18.6], [-5.93, 3.82, 30.76], [-7.21, 2.24, 31.0], [-5.78, 5.9, 30.83], [-5.85, 0.72, 30.46], [-8.69, 1.02, 30.3], [-7.47, 5.9, 29.44], [-10.46, 5.8, 29.31], [-8.94, 4.38, 29.24], [-10.47, 0.76, 29.13], [-10.46, 2.95, 28.94], [-7.43, 2.97, 28.89], [-8.94, 0.58, 27.71], [-5.85, 0.61, 27.66], [-7.38, 6.32, 27.42], [-5.82, 2.74, 27.44], [-5.82, 4.87, 27.18], [-8.91, 4.86, 27.09], [-7.38, 2.6, 26.0], [-10.46, 2.6, 25.96], [-8.92, 1.13, 25.7], [-10.5, 4.74, 25.7], [-10.46, 6.87, 25.44], [-7.38, 6.86, 25.4], [-8.88, 4.58, 24.35], [-5.85, 4.6, 24.24], [-7.38, 3.08, 24.0], [-5.79, 6.73, 23.96], [-5.8, 1.64, 23.68], [-8.9, 1.62, 23.65], [-7.4, 6.62, 22.56], [-10.53, 6.6, 22.54], [-8.95, 5.15, 22.38], [-10.48, 1.5, 22.27], [-10.51, 3.63, 22.07], [-7.45, 3.62, 22.0], [-8.9, 1.35, 20.85], [-5.98, 1.39, 20.73], [-7.49, 7.07, 20.42], [-5.99, 3.5, 20.45], [-5.96, 5.58, 20.45], [-9.01, 5.58, 20.42], [-8.0, 3.41, 19.42], [-12.09, 3.82, 30.76], [-1.04, 2.24, 31.0], [-11.94, 5.9, 30.83], [-12.02, 0.72, 30.46], [-2.52, 1.02, 30.3], [-1.3, 5.9, 29.44], [-4.3, 5.8, 29.31], [-2.78, 4.38, 29.24], [-4.3, 0.76, 29.13], [-4.3, 2.95, 28.94], [-1.26, 2.97, 28.89], [-2.78, 0.58, 27.71], [-12.02, 0.61, 27.66], [-1.22, 6.32, 27.42], [-11.99, 2.74, 27.44], [-11.99, 4.87, 27.18], [-2.75, 4.86, 27.09], [-1.22, 2.6, 26.0], [-4.3, 2.6, 25.96], [-2.76, 1.13, 25.7], [-4.34, 4.74, 25.7], [-4.29, 6.87, 25.44], [-1.22, 6.86, 25.4], [-2.77, 4.55, 24.27], [-12.05, 4.54, 24.26], [-1.26, 3.07, 23.96], [-12.0, 6.69, 23.99], [-12.02, 1.62, 23.74], [-2.8, 1.63, 23.62], [-1.23, 6.56, 22.55], [-4.35, 6.57, 22.41], [-2.78, 5.09, 22.26], [-4.34, 1.47, 22.11], [-4.36, 3.63, 21.86], [-1.29, 3.55, 21.92], [-2.6, 1.24, 20.86], [-12.06, 1.3, 20.88], [-1.1, 6.97, 20.37], [-11.94, 3.39, 20.58], [-11.92, 5.46, 20.52], [-2.56, 5.52, 20.25], [-0.98, 3.15, 19.13]], "largest_force_eV_per_A": 0.071}, "notes_on_the_results": {"warnings": ["The joined cell has rearranged, moving an atom of Ga in YGa₂ by 2.1 Å, and another search could end elsewhere."]}, "run_times": ["structure search with the learned potential PET-MAD and D3 (138 atoms): 304 s on 16 vCPUs (AMD EPYC).", "r²SCAN+rVV10 relaxation of a slab in our DFT code, 7 runs (54 to 138 atoms): 24 to 552 s each on 16 vCPUs (AMD EPYC, Intel Xeon).", "r²SCAN+rVV10 single point of a slab in our DFT code, 3 runs (138 atoms): 226 to 234 s each on 60 vCPUs (AMD EPYC, Intel Xeon).", "r²SCAN+rVV10 single point of a slab in our DFT code, 4 runs (54 to 84 atoms): 40 to 203 s each on 16 vCPUs (AMD EPYC)."]}